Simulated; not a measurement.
{"material": "amorphous SiO₂/largely crystalline HfO₂ with an oxide layer of 75% Ho and 25% Nb", "family": "dipole layers between amorphous silica and largely crystalline hafnia", "design": {"dopant": "Nb", "codopant": "Ho", "share": 75}, "added_cations_1e14_per_cm2": {"Ho": 5.44, "Nb": 1.81}, "method": "Learned potentials made this structure. NEP89 quenched the two films, and PET-MAD relaxed them, and then, with every mass set to 25 u, melted the middle of the stack at 5000 K, held it at 3200 K for 4.5 ps, cooled it to 1400 K in 9 ps and then to 100 K, and relaxed it. r²SCAN in our DFT code at 500 eV (PAW, Γ point, dipole correction) then relaxed it for up to 12 steps, towards 0.12 eV/Å. Atoms tagged 0 stayed where the potentials put them, and those tagged 2 moved as one body. The undoped stacks' and crystalline oxides' values were calculated beforehand in our DFT code, with the same PAW files. A threshold shift is the vacuum step of a blank, which is the same stack with a layer of HfO₂, less this stack's. The learned potential is poor for open 4f shells, so it melted Y in place of Ho, and only the DFT relaxation tells the two apart. There Ho is trivalent, with its 4f electrons held in the core, so their levels are left out of the gap.", "check_against_measurements": "This method missed its check: for six elements, differences between mean shifts were 0.32 V off, where 0.25 was allowed and predicting no change gives 0.44. That supports a large change's direction, and not its size. The other quantities are unchecked. No measured shift was compared for Ho. No measured shift was compared for Nb.", "limits": "There is no silicon channel, gate metal or fixed charge, and the layer was put at the interface by hand. The potentials have no explicit long-range electrostatics. PET-MAD's energies favour large dipoles more than r²SCAN's do, so it probably exaggerates differences between layers. The slab's free faces can set its gap. The melt's height is fixed by an assumed volume for each oxide, which the added thickness mostly repeats.", "note": "This is one small glass. Its step scatters from glass to glass by 0.6 to 1.2 V, depending on the layer, so only the mean of many is a prediction. A state's shares are as our DFT code divides it among the atoms, and another division would give other shares.", "caution": "Some of these results are doubtful; see the notes after them.", "zero_of_the_shifts": "The blank only adds HfO₂ to HfO₂, which should shift nothing, yet its vacuum step lies 0.26 ± 0.05 V from that of the stack with no layer, for an unknown cause. So the zero of these shifts is unsure by about that much, and those from the blank were mostly more negative than the measured ones.", "threshold_shift_of_all_cells_V": {"mean": -0.393, "standard_error": 0.077, "cells": 127, "mean_from_the_stack_with_no_layer": -0.137}, "r2SCAN": {"vacuum_step_hafnia_less_silica_eV": 0.071, "slab_gap_eV": 2.758, "highest_filled_state_shares": {"Si": 0.0, "O": 0.95, "Hf": 0.05, "Ho": 0.0, "Nb": 0.0}, "lowest_empty_state_shares": {"Si": 0.01, "O": 0.33, "Hf": 0.03, "Ho": 0.02, "Nb": 0.62}, "threshold_shift_V": -2.093, "largest_force_left_eV_per_angstrom": 0.025, "dopants": {"Ho": {"effective_coordination_number": 5.31, "oxygen_bond_angstrom": 2.252, "share_of_its_oxygens_on_Si": 0.46, "share_of_its_oxygens_on_Hf": 0.64}, "Nb": {"effective_coordination_number": 4.81, "oxygen_bond_angstrom": 1.926, "share_of_its_oxygens_on_Si": 0.1, "share_of_its_oxygens_on_Hf": 0.9}}, "Si_O_Si_bridges": 43, "oxygens_on_one_Si": 10, "O_O_bonds": 0}, "structure_from_the_learned_potentials": {"cell_angstrom": [10.5, 10.5, 29.0], "elements": "Si O O Si O O Si O O O O O O O O O O O Si Si O Si O O O O Si Si O O Si O O Si Si O Si O Si Si O O O O Si Si O O O O O O O Si Si O O O Si Si Si O O Si O O O Si O O O Si O Hf Hf O Hf O O O Hf O O Hf O O O O O O Hf Hf Hf O O O O Hf O Hf Hf O O Hf Hf O O Hf O Hf Hf O Hf O Hf O Hf O O O O O Hf O O Hf O O O Hf O O O O O O O O O O O Hf O Hf O O Ho O O O O Ho Nb Ho Nb O Ho Ho O O Ho O O O O O", "tags": "1101100101110010011011110110010001000101000001111001001000110110100010101112221221122122211212112222111212211222211211112211221211212112212211121111111111111111111111", "positions_angstrom": [[5.208, 9.467, 10.836], [3.515, 6.716, 9.592], [6.627, 9.704, 5.248], [9.433, 1.37, 10.719], [5.378, 5.453, 11.215], [6.718, 4.893, 7.442], [4.509, 2.993, 8.155], [5.875, 2.943, 9.017], [7.6, 8.615, 7.54], [0.012, 0.754, 11.819], [2.956, 6.005, 12.019], [6.613, 9.453, 9.999], [5.556, 5.339, 5.105], [1.045, 4.351, 5.765], [4.065, 9.802, 9.718], [8.348, 3.036, 8.105], [1.243, 9.675, 5.379], [7.609, 4.569, 10.062], [1.014, 4.336, 14.665], [0.204, 8.68, 6.155], [4.724, 7.949, 11.47], [7.78, 1.694, 13.119], [2.229, 10.43, 12.54], [0.344, 6.358, 11.753], [4.457, 6.346, 7.224], [8.053, 1.559, 11.511], [4.134, 6.494, 11.046], [7.862, 9.688, 6.325], [9.864, 2.401, 6.068], [1.602, 4.316, 10.457], [4.021, 10.445, 8.264], [7.293, 3.114, 5.657], [2.915, 6.08, 5.131], [1.036, 2.975, 9.736], [3.371, 5.82, 8.287], [4.822, 3.277, 6.575], [7.117, 3.914, 8.685], [9.554, 0.384, 9.418], [1.555, 5.878, 6.021], [6.965, 5.802, 10.867], [3.652, 4.265, 8.704], [3.831, 10.454, 5.144], [1.917, 5.953, 7.602], [3.85, 1.557, 8.354], [6.113, 4.17, 6.103], [1.471, 0.291, 11.161], [6.982, 6.986, 9.757], [7.592, 5.957, 12.348], [4.987, 10.282, 12.145], [1.891, 1.73, 5.997], [5.171, 9.845, 7.283], [1.857, 1.624, 10.266], [8.015, 0.734, 6.813], [0.844, 2.901, 6.502], [1.492, 5.272, 11.776], [9.223, 9.119, 5.647], [2.683, 10.059, 7.429], [0.941, 3.118, 8.115], [10.304, 9.413, 9.232], [7.563, 8.395, 9.187], [2.395, 0.167, 5.942], [6.89, 0.472, 13.732], [6.944, 3.012, 13.52], [8.362, 2.306, 6.634], [1.114, 9.51, 10.206], [4.749, 7.971, 5.225], [0.517, 7.113, 5.764], [4.431, 6.442, 5.61], [9.118, 8.401, 9.695], [0.293, 8.938, 7.762], [10.023, 2.808, 10.304], [5.069, 9.499, 5.684], [9.933, 7.16, 20.156], [3.331, 6.634, 15.883], [0.405, 2.255, 19.616], [3.708, 9.16, 22.076], [4.825, 7.411, 22.365], [6.19, 0.408, 23.837], [0.851, 3.776, 18.124], [3.706, 5.665, 22.076], [4.823, 0.41, 22.362], [4.289, 1.404, 17.24], [2.772, 8.228, 17.189], [7.488, 9.154, 23.466], [3.708, 2.162, 22.074], [7.558, 7.847, 19.738], [8.958, 5.657, 22.077], [6.234, 2.154, 21.879], [8.633, 0.404, 23.887], [2.353, 5.994, 19.188], [8.352, 9.82, 14.673], [2.24, 9.158, 23.47], [7.901, 5.966, 20.03], [3.384, 3.912, 23.889], [9.127, 1.297, 14.003], [4.872, 7.42, 20.204], [8.632, 3.902, 23.886], [4.822, 3.913, 22.362], [8.637, 7.406, 23.893], [7.485, 2.153, 23.463], [4.372, 2.175, 19.436], [7.619, 10.32, 19.2], [2.324, 1.871, 19.105], [2.237, 2.16, 23.465], [0.934, 8.748, 16.432], [0.941, 3.911, 23.838], [8.959, 9.154, 22.076], [9.316, 9.163, 19.624], [10.326, 9.62, 14.94], [10.077, 7.406, 22.368], [10.073, 3.905, 22.363], [0.988, 9.149, 21.885], [7.488, 5.655, 23.466], [10.195, 0.388, 20.249], [3.806, 9.997, 16.869], [3.389, 7.413, 23.895], [5.986, 4.153, 17.239], [0.349, 6.648, 17.099], [8.877, 5.57, 18.241], [4.988, 3.753, 15.404], [6.236, 9.152, 21.881], [6.196, 7.406, 23.839], [0.497, 5.566, 19.038], [6.43, 5.201, 18.995], [6.191, 3.909, 23.837], [2.237, 5.661, 23.468], [10.141, 9.17, 17.904], [0.984, 2.154, 21.881], [4.672, 6.073, 17.283], [4.269, 5.703, 19.287], [6.235, 5.656, 21.88], [1.03, 2.791, 15.147], [0.985, 5.654, 21.883], [10.061, 4.042, 20.259], [7.179, 2.659, 16.487], [3.383, 0.412, 23.887], [8.957, 2.153, 22.073], [7.423, 0.127, 16.392], [0.946, 7.405, 23.844], [0.942, 0.41, 23.838], [9.401, 1.843, 18.215], [5.884, 9.137, 19.682], [7.309, 5.308, 15.94], [10.073, 0.405, 22.363], [8.739, 7.612, 15.496], [1.859, 0.143, 16.256], [3.785, 8.898, 13.435], [4.485, 3.945, 20.36], [2.1, 7.948, 14.772], [4.642, 6.825, 14.409], [8.409, 8.785, 13.046], [0.792, 0.844, 14.16], [7.687, 1.327, 17.881], [9.374, 6.977, 13.133], [9.104, 6.045, 16.365], [4.844, 0.336, 20.191], [5.731, 1.614, 15.195], [2.44, 2.848, 16.972], [2.195, 4.972, 15.585], [4.509, 10.125, 15.064], [6.081, 5.051, 14.049], [4.109, 3.796, 18.022], [6.35, 2.416, 18.774], [5.292, 9.189, 17.858], [1.32, 4.289, 13.077], [10.079, 5.18, 14.855]]}, "structure_after_r2SCAN": {"cell_angstrom": [10.5, 10.5, 29.0], "elements": "Si O O Si O O Si O O O O O O O O O O O Si Si O Si O O O O Si Si O O Si O O Si Si O Si O Si Si O O O O Si Si O O O O O O O Si Si O O O Si Si Si O O Si O O O Si O O O Si O Hf Hf O Hf O O O Hf O O Hf O O O O O O Hf Hf Hf O O O O Hf O Hf Hf O O Hf Hf O O Hf O Hf Hf O Hf O Hf O Hf O O O O O Hf O O Hf O O O Hf O O O O O O O O O O O Hf O Hf O O Ho O O O O Ho Nb Ho Nb O Ho Ho O O Ho O O O O O", "tags": "1101100101110010011011110110010001000101000001111001001000110110100010101112221221122122211212112222111212211222211211112211221211212112212211121111111111111111111111", "positions_angstrom": [[5.212, 9.539, 10.802], [3.584, 6.73, 9.574], [6.627, 9.704, 5.248], [9.386, 1.49, 10.611], [5.44, 5.586, 11.292], [6.718, 4.893, 7.442], [4.509, 2.993, 8.155], [5.878, 2.941, 9.009], [7.6, 8.615, 7.54], [-0.063, 0.852, 11.718], [2.953, 6.077, 11.974], [6.609, 9.525, 9.957], [5.556, 5.339, 5.105], [1.045, 4.351, 5.765], [4.044, 9.778, 9.69], [8.348, 3.036, 8.105], [1.243, 9.675, 5.379], [7.586, 4.613, 10.046], [0.886, 4.584, 14.509], [0.204, 8.68, 6.155], [4.73, 8.05, 11.455], [7.684, 1.951, 12.933], [2.172, 10.644, 12.51], [0.378, 6.656, 11.628], [4.457, 6.346, 7.224], [7.972, 1.7, 11.33], [4.162, 6.585, 11.059], [7.862, 9.688, 6.325], [9.864, 2.401, 6.068], [1.533, 4.528, 10.342], [4.021, 10.445, 8.264], [7.293, 3.114, 5.657], [2.915, 6.08, 5.131], [1.015, 3.12, 9.732], [3.371, 5.82, 8.287], [4.822, 3.277, 6.575], [7.117, 3.914, 8.685], [9.572, 0.506, 9.303], [1.555, 5.878, 6.021], [7.027, 5.886, 10.85], [3.652, 4.265, 8.704], [3.831, 10.454, 5.144], [1.917, 5.953, 7.602], [3.85, 1.557, 8.354], [6.113, 4.17, 6.103], [1.434, 0.454, 11.124], [7.012, 7.042, 9.716], [7.724, 6.128, 12.274], [4.943, 10.435, 12.042], [1.891, 1.73, 5.997], [5.171, 9.845, 7.283], [1.86, 1.811, 10.297], [8.015, 0.734, 6.813], [0.844, 2.901, 6.502], [1.439, 5.484, 11.668], [9.223, 9.119, 5.647], [2.683, 10.059, 7.429], [0.941, 3.118, 8.115], [10.312, 9.519, 9.201], [7.576, 8.465, 9.187], [2.395, 0.167, 5.942], [6.783, 0.758, 13.573], [6.86, 3.287, 13.279], [8.362, 2.306, 6.634], [1.132, 9.67, 10.15], [4.749, 7.971, 5.225], [0.517, 7.113, 5.764], [4.431, 6.442, 5.61], [9.121, 8.536, 9.717], [0.293, 8.938, 7.762], [10.002, 2.941, 10.277], [5.069, 9.499, 5.684], [9.854, 7.552, 19.907], [3.23, 6.892, 15.677], [0.317, 2.638, 19.381], [3.62, 9.56, 21.819], [4.737, 7.811, 22.108], [6.102, 0.808, 23.58], [0.804, 4.17, 17.925], [3.618, 6.065, 21.82], [4.735, 0.81, 22.105], [4.181, 1.755, 16.986], [2.684, 8.53, 16.908], [7.4, 9.554, 23.209], [3.62, 2.562, 21.818], [7.477, 8.22, 19.475], [8.87, 6.057, 21.82], [6.146, 2.554, 21.622], [8.545, 0.804, 23.63], [2.281, 6.417, 18.906], [8.232, 10.077, 14.481], [2.152, 9.558, 23.212], [7.79, 6.346, 19.814], [3.296, 4.312, 23.632], [9.036, 1.558, 13.804], [4.794, 7.809, 19.951], [8.544, 4.302, 23.629], [4.734, 4.313, 22.106], [8.549, 7.806, 23.636], [7.397, 2.553, 23.206], [4.272, 2.546, 19.206], [7.541, 10.711, 18.972], [2.23, 2.214, 18.848], [2.149, 2.56, 23.208], [0.828, 9.011, 16.176], [0.853, 4.311, 23.582], [8.871, 9.554, 21.819], [9.236, 9.544, 19.371], [10.228, 9.828, 14.634], [9.989, 7.806, 22.111], [9.985, 4.305, 22.106], [0.9, 9.549, 21.628], [7.4, 6.055, 23.209], [10.104, 0.776, 19.99], [3.684, 10.334, 16.682], [3.301, 7.813, 23.638], [5.884, 4.485, 17.03], [0.266, 6.976, 16.878], [8.787, 5.925, 18.034], [4.915, 4.06, 15.167], [6.148, 9.552, 21.624], [6.108, 7.806, 23.582], [0.427, 5.954, 18.842], [6.348, 5.548, 18.768], [6.103, 4.309, 23.58], [2.149, 6.061, 23.212], [10.025, 9.513, 17.634], [0.896, 2.554, 21.624], [4.609, 6.407, 17.053], [4.19, 6.086, 19.055], [6.147, 6.056, 21.624], [0.86, 3.06, 15.033], [0.897, 6.054, 21.626], [9.966, 4.423, 20.016], [7.082, 2.992, 16.237], [3.295, 0.812, 23.63], [8.869, 2.553, 21.816], [7.345, 0.459, 16.187], [0.858, 7.805, 23.587], [0.854, 0.81, 23.581], [9.327, 2.241, 17.954], [5.812, 9.526, 19.438], [7.222, 5.63, 15.73], [9.985, 0.805, 22.106], [8.644, 7.925, 15.327], [1.727, 0.411, 15.99], [3.714, 9.131, 13.341], [4.378, 4.327, 20.107], [1.959, 8.136, 14.526], [4.564, 7.105, 14.231], [8.208, 8.988, 12.885], [0.688, 1.116, 14.038], [7.618, 1.694, 17.636], [9.408, 7.313, 13.023], [9.002, 6.349, 16.184], [4.75, 0.712, 19.94], [5.624, 1.921, 15.009], [2.348, 3.188, 16.772], [2.113, 5.207, 15.376], [4.406, 10.42, 14.893], [6.033, 5.331, 13.867], [4.001, 4.154, 17.781], [6.242, 2.771, 18.513], [5.198, 9.541, 17.624], [1.163, 4.472, 12.919], [9.995, 5.484, 14.676]]}, "notes_on_the_results": {"known_limit": "Where our DFT code holds a lanthanide's 4f shell in the core, it uses pslibrary's PAW files with an added f projector. That projector was set by agreement with VASP, so a repeat in VASP isn't wholly independent. "}, "run_times": ["melt and quench of 2 cells with the learned potential PET-MAD, 64 runs (166 atoms): 2,017 to 4,886 s each on 4 vCPUs (AMD EPYC, Intel Xeon).", "r²SCAN relaxation in our DFT code, 128 runs (166 atoms): 128 to 1,450 s each on 16 vCPUs (AMD EPYC, Intel Xeon).", "HSE06 single point in our DFT code, 4 runs (166 atoms): 413 to 630 s each on 16 vCPUs (AMD EPYC)."]}